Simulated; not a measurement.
{"formula": "Y5BTe2", "space_group": "Pbam", "property": "plasma frequency and Fermi velocity", "method": {"name": "r²SCAN+rVV10", "program": "The DFT code and BoltzTraP2 26.3.1", "known_error": "In our tests on 28 metals, its plasma frequencies missed the measured ones by 13% in the median and were mostly too high, most of all in the magnets Fe and FeSn, at 1.7 and 2.6 times the measured."}, "notes": ["BoltzTraP2 interpolated the bands from 240 irreducible k-points. The sums over the Fermi surface are at 300 K, without spin–orbit coupling. The plasma frequency is Drude's, unscreened. All electrons are taken to have one mean free path λ, which isn't calculated. Correlations that make electrons heavier are left out.", "These are the figures of the magnetic order that is given, and can change much with that order.", "The remaining notes are on the crystal's structure and ground state.", "r²SCAN+rVV10 can give a metal moments that are too large, or that the real one lacks, and can choose the wrong order."], "caution": "The crystal's structure or ground state is in some doubt; see the notes after the results.", "values": {"plasma_frequency_eV": 1.8, "rms_fermi_velocity_1e5_m_per_s": 2.39, "resistivity_times_mean_free_path_1e-16_ohm_m2": 38.5, "lowest_plasma_frequency_eV": 1.55, "highest_plasma_frequency_eV": 2.05, "resistivity_times_mean_free_path_along_best_axis_1e-16_ohm_m2": 29.6, "resistivity_times_mean_free_path_along_worst_axis_1e-16_ohm_m2": 53.1, "spin_polarisation_of_current_percent": -5}, "structure": {"cell": {"a": 9.204, "b": 11.634, "c": 3.943}, "sites": [["Y", "2a", 0, 0, 0], ["Y", "4g", 0.0959, 0.2925, 0], ["Y", "4h", 0.1737, 0.5509, 0.5], ["B", "2c", 0, 0.5, 0], ["Te", "4h", 0.1397, 0.8187, 0.5]], "relaxed_in": "r²SCAN+rVV10", "starting_structure": "a calculated one from the Alexandria database"}, "ground_state": {"method": "r²SCAN+rVV10", "program": "dft", "energy_above_hull_meV_per_atom": 60, "magnetic_order": "ferromagnetic", "kind_of_order_is_decided_in_this_method": false}, "notes_on_the_results": {"notes": ["The plasma frequency is 2.05 eV along c, 1.75 along b and 1.55 along a, with a root mean square of 1.80.", "The resistivity times λ is 29.6 × 10⁻¹⁶ Ω m² along c, 39.4 along b and 53.1 along a, with a harmonic mean of 38.5.", "The mean plasma frequency is 1.24 eV for the majority spin and 1.30 eV for the minority spin, which add in squares. In these sums the two spins have 0.27 and 0.31 states per eV and atom, with root-mean-square velocities of 2.41 and 2.37 × 10⁵ m/s. With one relaxation time, the current's spin polarisation is 5%, in favour of the minority spin.", "The remaining notes are on the crystal's structure and ground state.", "The magnetic order is undecided, since the lowest states are too close to rank with confidence."]}, "run_times": {"this_property": ["r²SCAN+rVV10 single point with band energies, 5 runs (16 atoms, 256 k-points, spin-polarised): from 58 s (bands at 46 k-points) to 3.3 min (bands at 320 k-points) on 16 vCPUs, summing to 9.0 min.", "BoltzTraP2, band interpolation and Boltzmann transport, 3 runs (16 atoms): from 3 s (19 bands, 46 irreducible k-points) to 4 s (20 bands, 240 irreducible k-points) on 4 vCPUs (Intel Xeon), summing to 10 s.", "Together these used 2.4 vCPU-hours."]}}